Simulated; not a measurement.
{"formula": "LiLa2TcO6", "space_group": "P2_1/c", "property": "band gap", "method": {"name": "HSE06, without phonons or spin–orbit coupling", "program": "dft", "known_error": "In our one test on a magnet of a 4d or 5d metal HSE06's gap was about 2 eV wider than the measured one, and in 44 magnetic insulators of 3d metals it missed by 0.7 eV on average."}, "notes": ["The least direct gap is taken within one spin.", "HSE06's band edges were sought on its k-mesh, at points where the ground state's bands lie at or near their edges, and where its own levels pointed to a narrower gap. So a place that symmetry doesn't fix is usually taken from those bands, and is only rough.", "Coordinates of k are in the reciprocal axes of the conventional cell.", "The remaining notes are on the crystal's structure and ground state.", "r²SCAN can choose the wrong magnetic order, or give one to a crystal that really has none."], "caution": "Some of these results are doubtful; see the notes after them.", "values": {"band_gap_eV": 1.46, "gap_type": "indirect", "valence_top_at": "near k = (0.47, 0.42, −0.86)", "conduction_bottom_at": "zone-boundary point k = (0.5, 0, 0)", "least_direct_gap_eV": 1.52, "least_direct_gap_at": "near k = (0.5, 0.47, 0)"}, "structure": {"cell": {"a": 5.582, "b": 5.697, "c": 9.522, "beta": 125.11}, "sites": [["Li", "2a", 0, 0, 0], ["La", "4e", 0.2347, 0.0492, 0.7469], ["Tc", "2d", 0.5, 0, 0.5], ["O", "4e", 0.1668, 0.1992, 0.4541], ["O", "4e", 0.2648, 0.7217, 0.4566], ["O", "4e", 0.3406, 0.0201, 0.2586]], "relaxed_in": "r²SCAN", "starting_structure": "a calculated one from the Alexandria database"}, "ground_state": {"method": "r²SCAN", "program": "dft", "energy_above_hull_meV_per_atom": 0, "band_gap_eV": 0.17, "magnetic_order": "ferromagnetic"}, "notes_on_the_results": {"notes": ["Both edges belong to the majority spin.", "HSE06 can hold up moments and open a false gap in a compound of a 4d or 5d metal that is really a metal, as many ruthenates and molybdates are."]}, "run_times": {"this_property": ["HSE06 single point with band energies (20 atoms, 36 k-points, bands at 9 k-points, spin-polarised): 2.4 min on 16 vCPUs (Intel Xeon)."]}}